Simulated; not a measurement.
{"formula": "MnTiO3", "space_group": "R-3c", "property": "electric field gradients and quadrupole couplings", "method": {"name": "r²SCAN+U (U = 1.7 eV on Mn and 1.4 eV on Ti)", "program": "dft", "known_error": "In our tests on 74 crystals, none a known magnet or with a U, 83 quadrupole couplings lay typically 10% from the measured ones, but small ones can be far off, and in four salts with nearly degenerate d orbitals Fe's Mössbauer splittings were mostly 1.6 to 3 times too large."}, "notes": ["The gradients are for atoms at rest. Vzz is the tensor's principal value of largest size. A coupling is the size of eQVzz/h, for the isotope's tabulated quadrupole moment Q (Stone, IAEA, INDC(NDS)-0833, 2021).", "The remaining notes are on the crystal's structure and ground state.", "In our tests on oxides of divalent Mn or Ni, the gap in r²SCAN with a U was mostly too narrow, by up to 1.8 eV.", "r²SCAN+U can choose the wrong magnetic order, or give one to a crystal that really has none."], "caution": "The crystal's structure or ground state is in some doubt; see the notes after the results.", "structure": {"cell": {"a": 5.254, "c": 13.3}, "sites": [["Mn", "6a", 0, 0, 0.25], ["Ti", "6b", 0, 0, 0], ["O", "18e", 0.3916, 0, 0.25]], "relaxed_in": "r²SCAN+U (U = 1.7 eV on Mn and 1.4 eV on Ti)", "starting_structure": "a calculated one from the Open Quantum Materials Database"}, "values": {"sites": {"Mn": {"Vzz_1e21_V_per_m2": 9.62, "asymmetry": 0.02, "Vzz_axis": "along c", "isotope": "55Mn", "quadrupole_coupling_size_MHz": 76.8, "highest_NQR_line_MHz": 23.0}, "Ti": {"Vzz_1e21_V_per_m2": 0.45, "asymmetry": 0.1, "isotope": "49Ti", "quadrupole_coupling_size_MHz": 2.7, "highest_NQR_line_MHz": 0.577}, "O": {"Vzz_1e21_V_per_m2": -1.38, "asymmetry": 0.69, "isotope": "17O", "quadrupole_coupling_size_MHz": 0.853, "highest_NQR_line_MHz": 0.237}}}, "ground_state": {"method": "r²SCAN+U", "program": "dft", "energy_above_hull_meV_per_atom": 75, "magnetic_order": "antiferromagnetic"}, "notes_on_the_results": {"notes": ["By Löwdin's projections, Mn's d orbitals hold 5.22 electrons, and dxy + dx²−y² − (dxz + dyz)/2 − dz² is +0.04, with z along the axis of Vzz. These counts move charge from anions to cations, so they compare only between sites with like neighbours, and to about 0.03 electron. A positive imbalance makes Vzz more positive, but uneven p orbitals, which aren't counted, often outweigh it.", "The gradients are those of the magnetic state, whose order, uneven filling of the orbitals or slight distortion can give a site a gradient or an asymmetry that the structure's symmetry forbids. Where it makes a site's atoms differ, the largest is given. Vzz runs from −1.38 to −1.22 at O. An NQR line leaves out the hyperfine field of that order, which would split it.", "The remaining notes are on the crystal's structure and ground state.", "The crystal lies 75 meV per atom above another structure of this formula, a measured one (COD 9007384) in space group R-3.", "In its magnetic order, a distortion strains the crystal by up to 0.2% and shifts atoms by up to 0.02 Å, which is averaged out in the structure that is given."]}, "run_times": {"this_property": ["r²SCAN+U single point with electric field gradients (20 atoms, 216 k-points, spin-polarised): 32 s on 16 vCPUs (Intel Xeon).", "r²SCAN+U single point (20 atoms, 216 k-points, spin-polarised): 37 s on 16 vCPUs (Intel Xeon).", "Together these used 18 vCPU-minutes."]}}